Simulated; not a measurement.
{"formula": "BaNiPuS4", "space_group": "P-1", "property": "magnetic ground state among collinear orders", "method": {"name": "r²SCAN", "program": "dft", "known_error": "On compounds of Ce, Yb and the actinides in our tests, it told rightly whether a magnet has a net moment or is an antiferromagnet in 29 of 41, and gave moments to 30 of 43 that have no magnetic order."}, "notes": ["The moments are spins alone, and a site's is that within a sphere whose radius is about 0.4 of its atom's shortest bond.", "A label such as S3 counts that element's sites, in the structure's order.", "The values with spin–orbit coupling rest on a further run, with no atom moved and the spins started along c. All the others leave it out. A small change in an actinide's spin doesn't show that the coupling matters little.", "A partly filled 5f shell has several states in r²SCAN, and a calculation can end in one that is up to 0.1 eV per atom above the lowest, with another gap and another ranking of the magnetic orders. An order of the 5f electrons can distort a crystal far more here than it really does: in our tests it strained a cubic one by 3.5%.", "The moments on plutonium are the spins alone, without the orbital moment, which opposes the spin and is usually as large or larger. The real moments on plutonium, and their order, may be quite different, or they may vanish. With five 5f electrons plutonium's real moment is about 1 μB at most, and with six it is zero, so a larger spin here doesn't mean a larger real moment.", "r²SCAN puts the filled 5f levels of plutonium too high and the empty ones too low, so the real gap may be much wider than r²SCAN's."], "caution": "Some of these results are doubtful; see the notes after them.", "values": {"magnetic_order": "antiferromagnetic", "kind_of_order_is_decided_in_this_method": true, "net_moment_μB_per_formula_unit": 0.0, "site_moments_μB": {"Ni": [1.2, -1.2], "Pu": [4.27, -4.27], "S3": [0.1, -0.1], "S2": [0.11, -0.11], "S1": [0.15, -0.15], "S4": [0.08, -0.08]}, "with_spin_orbit": {"sizes_of_spin_moments_μB": {"Ni": 1.2, "Pu": 4.03}}, "without_it_on_the_same_k_points": {"sizes_of_spin_moments_μB": {"Ni": 1.2, "Pu": 4.27}}}, "structure": {"cell": {"a": 6.336, "b": 6.504, "c": 8.485, "alpha": 71.5, "beta": 89.16, "gamma": 85.39}, "sites": [["Ba", "2i", 0.25, 0.244, 0.0646], ["Ni", "2i", 0.2369, 0.7343, 0.6805], ["Pu", "2i", 0.2948, 0.2573, 0.5608], ["S", "2i", 0.0005, 0.5003, 0.2978], ["S", "2i", 0.2464, 0.9313, 0.8498], ["S", "2i", 0.2721, 0.935, 0.4199], ["S", "2i", 0.4891, 0.517, 0.2713]], "relaxed_in": "r²SCAN", "starting_structure": "a calculated one from the Alexandria database"}, "ground_state": {"method": "r²SCAN", "program": "dft", "energy_above_hull_meV_per_atom": 62}, "notes_on_the_results": {"notes": ["By their coarse meshes of k-points, the list's energies can be several meV off.", "The crystal's relaxation began in space group P2_1/m with 14 atoms in the primitive cell, and didn't keep that symmetry.", "Spins are opposed in all of the Ni–Pu pairs at 3.28 Å and in all at 3.55 Å. The spins form (1 −2 0) layers 1.2 to 1.5 Å apart, two up and two down.", "This is the lowest state found from 34 collinear starts. The list's distances and energies, per Ni or Pu atom, are from rougher runs with fewer k-points, on one structure from earlier in the search, far from the final one. With the two compared states relaxed and with the full k-points, this state lies 12.8 meV per Ni or Pu atom below the state that parallel spins led to. Some spins of a parallel start turned over by themselves, so there is no relaxed parallel state to compare with. The list leaves out further states, from −70 up. In the list, the states at −63 and 0 are metals.", "The ground state's band edges weren't searched for again with spin–orbit coupling, so its gap with that may be too wide."]}}